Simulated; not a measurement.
{"formula": "TiN", "space_group": "Fm-3m", "property": "vacancy", "of": {"defect": "N vacancy", "charge": 0}, "method": {"name": "r²SCAN supercell, relaxed in a fixed cell", "program": "dft", "known_error": "In 25 pure metals the vacancy's energy was 0.3 eV from the measured one on average and up to 1.1 eV off; no alloy or metallic compound was checked, and of magnetic compounds only two oxides, whose O vacancies were 0.3 and 0.9 eV too high."}, "notes": ["It is in a supercell of 72 atoms that repeats every 9.5 Å.", "In the compound the chemical potential of N is at most its element's, and wherever it is lower, the vacancy costs less by as much."], "structure": {"cell": {"a": 4.232}, "sites": [["Ti", "4a", 0, 0, 0], ["N", "4b", 0.5, 0.5, 0.5]], "relaxed_in": "r²SCAN", "starting_structure": "a measured one from the Crystallography Open Database"}, "values": {"formation_energy_with_its_atom_put_in_its_element_eV": 3.05, "the_same_with_no_atom_moved_eV": 3.25, "element_as": "N₂ molecules", "change_of_net_moment_muB": 0.0}, "ground_state": {"method": "r²SCAN", "program": "dft", "energy_above_hull_meV_per_atom": 0, "magnetic_order": "none"}, "notes_on_the_results": {"notes": ["Relaxing moves the nearest atoms: 6 Ti by 0.07 Å outwards on average.", "A learned potential (PET-OMat) gave DFT its first guess, and found no other low minimum by pushing the atoms around this vacancy."]}, "run_times": {"this_property": ["The learned potential PET-OMat, relaxations of a supercell with a vacancy (71 atoms, 1 defect position): 39 s on 16 vCPUs (AMD EPYC).", "r²SCAN relaxation in a fixed cell, 2 runs (3×3×3 k-mesh): 39 s (72 atoms, 4 steps) and 2.6 min (71 atoms, 5 steps) on 16 vCPUs (AMD EPYC).", "r²SCAN single point, 4 runs (71 atoms): from 19 s (3×3×3 k-mesh) to 2.1 min (6×6×6 k-mesh) on 16 vCPUs, summing to 4.5 min.", "r²SCAN single point, 2 runs (2 atoms): 10 s (972 k-points) and 69 s (7,776 k-points) on 4 vCPUs.", "Together these used 2.3 vCPU-hours.", "Its runs, timed or not, include those on the perfect crystal, but not any shared ones behind its element's energy."]}}